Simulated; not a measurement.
{"formula": "ScPd3Au4", "space_group": "Immm", "property": "electric field gradients and quadrupole couplings", "method": {"name": "r²SCAN", "program": "our DFT code", "known_error": "These runs use's own PAW data, which differ from the ground state's."}, "notes": ["The gradients are for atoms at rest. Vzz is the tensor's principal value of largest size. A coupling is the size of eQVzz/h, for the isotope's tabulated quadrupole moment Q (Stone, IAEA, INDC(NDS)-0833, 2021). A site's number counts its element's sites in the structure's order.", "Spin–orbit coupling is left out, which can move the gradients at and beside Au. In our tests it moved some heavy elements' by next to nothing, and Bi's in Bi₂Se₃ by over half."], "caution": "Some of these results are doubtful; see the notes after them.", "values": {"sites": {"Sc": {"Vzz_1e21_V_per_m2": -0.9, "asymmetry": 0.59, "isotope": "45Sc", "quadrupole_coupling_size_MHz": 4.77, "highest_NQR_line_MHz": 0.984}, "Pd1": {"Vzz_1e21_V_per_m2": -10.6, "asymmetry": 0.05, "isotope": "105Pd", "quadrupole_coupling_size_MHz": 169, "highest_NQR_line_MHz": 50.6}, "Pd2": {"Vzz_1e21_V_per_m2": -4.96, "asymmetry": 0.19, "isotope": "105Pd", "quadrupole_coupling_size_MHz": 79.1, "highest_NQR_line_MHz": 23.6}, "Au1": {"Vzz_1e21_V_per_m2": 0.83, "asymmetry": 0.13, "Vzz_axis": "along c", "isotope": "197Au", "quadrupole_coupling_size_MHz": 10.9, "highest_NQR_line_MHz": 5.48}, "Au2": {"Vzz_1e21_V_per_m2": -10.7, "asymmetry": 0.13, "Vzz_axis": "along a", "isotope": "197Au", "quadrupole_coupling_size_MHz": 141, "highest_NQR_line_MHz": 70.8}}}, "structure": {"cell": {"a": 3.945, "b": 4.076, "c": 16.541}, "sites": [["Sc", "2a", 0, 0, 0], ["Pd", "2c", 0.5, 0.5, 0], ["Pd", "4j", 0.5, 0, 0.1209], ["Au", "4i", 0, 0, 0.2534], ["Au", "4j", 0.5, 0, 0.3784]], "relaxed_in": "r²SCAN", "starting_structure": "a guess, made by putting other elements into another crystal's structure, and relaxing or resizing it with learned potentials"}, "ground_state": {"method": "r²SCAN", "program": "our DFT code", "energy_above_hull_meV_per_atom": 6, "magnetic_order": "none"}, "notes_on_the_results": {"notes": ["At Au1, a coarser mesh of k-points changes the gradient by 13%.", "By Löwdin's projections in our DFT code, Au1's d orbitals hold 9.77 electrons, and dxy + dx²−y² − (dxz + dyz)/2 − dz² is −0.01, with z along the axis of Vzz; Au2's d orbitals hold 9.69 electrons, and dxy + dx²−y² − (dxz + dyz)/2 − dz² is −0.02, with z along the axis of Vzz. These counts move charge from anions to cations, so they compare only between sites with like neighbours, and to about 0.03 electron. A positive imbalance makes Vzz more positive, but uneven p orbitals, which aren't counted, often outweigh it.", "The gradient at Pd1 and Pd2 is what is left of large parts that cancel. In our repeats of gradients over 0.3 × 10²¹ V/m² that passed our other checks, our DFT code's and VASP's sizes differed by over a quarter at 3 of 36 sites of Pd.", "The gradient at Au1 and Au2 is less sure than the known error says. Those of linear gold(I) were 11 to 38% too small, and those of square-planar gold(III) up to 1.9 mm/s off, most of all where the measured one is near zero.", "At Sc, Pd1 and Pd2, a coarser mesh of k-points may change the gradient by up to a quarter, or by 0.04 × 10²¹ V/m² where it is small."]}, "run_times": {"this_property": ["Our DFT code, r²SCAN single point with electric field gradients (8 atoms, 3,087 k-points): 3.3 min on 4 vCPUs (Intel Xeon).", "Our DFT code, r²SCAN single point with electric field gradients on a coarser k-mesh as a check (8 atoms, 1,600 k-points): 2.1 min on 4 vCPUs (Intel Xeon).", "Our DFT code, r²SCAN single point (8 atoms, 675 k-points): 46 s on 4 vCPUs (AMD EPYC).", "Together these used 25 vCPU-minutes."]}}